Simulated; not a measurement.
{"formula": "VAs2", "space_group": "C2/m", "property": "relaxed structure and formation energy", "method": {"name": "r²SCAN", "program": "dft", "known_error": "On compounds other than oxides and halides in our tests, it missed measured formation enthalpies by 0.06 eV per atom and volumes by 1.6% on average. Its competing phases and elements may have used any of our builds. Put on one zero, their energies agreed within 0.13 meV per atom in nine of ten, but about one magnetic run in fifty ended in another state."}, "notes": ["A learned potential took the relaxation's first steps, and DFT finished it. No distortion of lower symmetry was looked for, except any that an order of spins or orbitals brings, so the crystal may be unstable against one.", "The hull is built from a list of measured and predicted phases of these elements, in the same method. Most of those were relaxed by a learned potential and then loosely by DFT, which in a few left the potential's cell as it was.", "In our tests the cohesive energies of 22 transition metals missed by 0.4 eV per atom on average, and a compound carries its elements' errors in proportion.", "The states at the Fermi level are averaged over about 0.1 eV.", "A label such as As1 counts that element's sites, in the structure's order.", "The formation energy is relative to bcc V and black As (not its usual form)."], "values": {"formation_energy_eV_per_atom": -0.431, "energy_above_hull_meV_per_atom": 7, "cohesive_energy_eV_per_atom": 3.9, "band_gap_eV": 0.0, "states_at_fermi_level_per_eV_per_atom": 0.13, "unenhanced_sommerfeld_coefficient_mJ_per_K2_per_mol_of_atoms": 0.3, "density_g_per_cm3": 6.95, "volume_Å3_per_atom": 16.0, "magnetic_order": "none", "dimensions_of_bonding": 3, "is_polar": false, "nearest_neighbours_Å": {"As–As": 2.45, "V–As": 2.53}, "neighbours": {"V": "8 As at 2.53 to 2.65 Å and 3 V (1 at 2.85 and 2 at 3.28 Å)", "As1": "3 As (1 at 2.45 and 2 at 2.71 Å) and 3 V (2 at 2.53 and 1 at 2.57 Å)", "As2": "5 V (4 at 2.60 and 1 at 2.65 Å) and 3 As (1 at 2.85 and 2 at 2.92 Å)"}, "lowest_mixture_of_other_formulas": [{"formula": "VAs", "space_group": "Cmcm", "share_of_atoms": 0.667, "formation_energy_eV_per_atom": -0.658, "structure_is_from": "the Materials Project"}, {"formula": "As", "share_of_atoms": 0.333}], "energy_above_that_mixture_meV_per_atom": 7}, "structure": {"cell": {"a": 9.031, "b": 3.284, "c": 7.473, "beta": 119.94}, "sites": [["V", "4i", 0.1546, 0, 0.1946], ["As", "4i", 0.1475, 0, 0.5345], ["As", "4i", 0.4038, 0, 0.1039]], "relaxed_in": "r²SCAN", "before_relaxation": {"source": "a calculated one from the Materials Project", "space_group": "C2/m", "cell": {"a": 9.04, "b": 3.286, "c": 7.474, "beta": 119.96}, "sites": [["V", "4i", 0.1546, 0, 0.1946], ["As", "4i", 0.1476, 0, 0.5348], ["As", "4i", 0.4041, 0, 0.1045]]}}, "notes_on_the_results": {"notes": ["Through its 8 As, V shares faces with 3 V, edges with 6 V, and corners with 4 V.", "Learned potentials relaxed some other structures of this formula and put them higher, and DFT didn't calculate them. The nearest is in space group I4/mcm, and is estimated to lie about 70 meV per atom higher.", "The relaxed crystal is itself among the listed phases, one from the Materials Project, and the Materials Project or the COD lists a sample in its space group.", "No lower state came from starting with parallel spins.", "It has no gap, as the valence and conduction bands overlap, by at least 0.24 eV."]}, "run_times": {"relaxation_and_ground_state": ["r²SCAN single point, 3 runs (6 atoms): from 7 s (108 k-points, spin-polarised) to 13 s (384 k-points, spin-polarised, light settings) on 4 vCPUs (Intel Xeon 6975P-C), summing to 27 s.", "r²SCAN single point, 2 runs (6 atoms): 3 s (960 k-points) and 3 s (384 k-points, spin-polarised, light settings) on one H100 GPU.", "r²SCAN relaxation (6 atoms, 400 k-points, 6 steps): 22 s on 16 vCPUs (Intel Xeon).", "r²SCAN single point with band energies (6 atoms, 480 k-points, bands at 619 k-points): 25 s on 4 vCPUs (Intel Xeon 6975P-C).", "r²SCAN single point with band energies, 3 runs (6 atoms, 480 k-points): from 3 s (bands at 9 k-points) to 3 s (bands at 2,122 k-points) on one H100 GPU, summing to 9 s.", "Together these used 9.3 vCPU-minutes and 15 s of an H100."]}}